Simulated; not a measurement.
{"formula": "C9H25IN3NaO", "space_group": "C2/m", "property": "orbital make-up of the electronic states", "method": {"name": "r²SCAN+rVV10, with Löwdin's projections of the states", "program": "our DFT code", "known_error": "In our tests on 61 crystals, our DFT code and VASP agreed within 0.05 eV on a centre and 1 point on a share nine times in ten, but another choice of orbitals often changes a share by 10 to 60% of itself, and typically moves a centre by 0.1 eV, or by 0.3 for an early metal's d and 0.7 for a metal's p."}, "notes": ["Our DFT code projects the states on free atoms' orbitals, made orthogonal by Löwdin's method, and our own script averages over energy, so counts and shares are approximate.", "A shell's centre is the mean energy of the middle 80% of its filled states, over all its element's atoms, and its marks are the means around their 10% and 90% points. Its count includes its share of the bonds, so a formally empty shell has one too.", "What a shell has below the lowest energy that is counted, as in the 2s bands of N, O and F, is left out, so its count can be short.", "Energies are from the valence-band top, and states are counted down to −12 eV. A shell may have gaps between its marks, so its centre is a mean and needn't be a level. Weight in a distant band can pull a mark far out, and the centre too.", "The shares of the highest filled and the lowest empty state are means over any states that are degenerate with them. Those within 0.3 eV can differ, since a flatter band nearby can outweigh that state.", "These states are calculated without spin–orbit coupling, which would split I 5p.", "The remaining notes are on the crystal's structure and ground state.", "In a crystal of molecules, the gap in r²SCAN+rVV10 was typically 35 to 45% narrower than by G₀W₀ in our tests.", "With spin–orbit coupling a gap in r²SCAN+rVV10 is usually too narrow, so it needn't be nearer the real one than the gap without."], "caution": "Some of these results are doubtful; see the notes after them.", "values": {"filled_shells": {"C 2p": {"electrons_per_atom": 3.0, "centre_eV": -5.28, "lower_mark_eV": -8.2, "upper_mark_eV": -3.3}, "O 2p": {"electrons_per_atom": 5.1, "centre_eV": -5.01, "lower_mark_eV": -8.3, "upper_mark_eV": -2.9}, "N 2p": {"electrons_per_atom": 3.4, "centre_eV": -3.82, "lower_mark_eV": -8.1, "upper_mark_eV": -0.2}, "H 1s": {"electrons_per_atom": 0.7, "centre_eV": -5.37, "lower_mark_eV": -9.7, "upper_mark_eV": -2.3}, "I 5p": {"electrons_per_atom": 5.6, "centre_eV": -0.53, "lower_mark_eV": -1.0, "upper_mark_eV": -0.1}}, "shares_within_0.3_eV_of_the_valence_band_top_percent": {"N 2p": 40, "I 5p": 35, "H 1s": 12, "C 2p": 6, "O 2p": 1, "the rest": 5}, "shares_within_0.3_eV_of_the_conduction_band_bottom_percent": {"H 1s": 36, "C 2p": 14, "N 2p": 4, "the rest": 47}, "shares_of_the_highest_filled_state_percent": {"I 5p": 45, "N 2p": 34, "H 1s": 10, "C 2p": 6, "the rest": 5}, "shares_of_the_lowest_empty_state_percent": {"H 1s": 37, "C 2p": 10, "N 2p": 4, "I 5p": 1, "the rest": 49}}, "structure": {"cell": {"a": 13.619, "b": 17.057, "c": 7.491, "beta": 122}, "sites": [["Na", "4i", 0.145, 0, 0.6017], ["C", "4i", 0.2664, 0, 0.3416], ["C", "8j", 0.1159, 0.4287, 0.3358], ["C", "8j", 0.1598, 0.1999, 0.6664], ["C", "8j", 0.191, 0.3579, 0.3661], ["C", "8j", 0.1957, 0.3771, 0.0501], ["O", "4i", 0.0253, 0, 0.7369], ["N", "4i", 0.3168, 0, 0.5689], ["N", "8j", 0.2354, 0.1315, 0.7209], ["H", "4i", 0.3347, 0, 0.3041], ["H", "8j", 0.0236, 0.0454, 0.8159], ["H", "8j", 0.0606, 0.4144, 0.3986], ["H", "8j", 0.0572, 0.4395, 0.1677], ["H", "8j", 0.1033, 0.1921, 0.7273], ["H", "8j", 0.1072, 0.2059, 0.4955], ["H", "8j", 0.1337, 0.3067, 0.2934], ["H", "8j", 0.1483, 0.4325, 0.0049], ["H", "8j", 0.1329, 0.3289, 0.9736], ["H", "8j", 0.2103, 0.254, 0.7344], ["H", "8j", 0.212, 0.0516, 0.2698], ["H", "8j", 0.2484, 0.345, 0.5338], ["H", "8j", 0.2462, 0.1229, 1.009], ["I", "4g", 0, 0.1591, 0]], "relaxed_in": "r²SCAN+rVV10", "starting_structure": "a measured one from the Crystallography Open Database"}, "ground_state": {"method": "r²SCAN+rVV10", "program": "our DFT code", "energy_above_hull_meV_per_atom": 106, "magnetic_order": "none"}, "notes_on_the_results": {"notes": ["The rest of the states lies in shells that aren't named, such as most elements' outer s, or in no orbital, as between the atoms. At the conduction-band bottom it is so large that the named shells are a poor description. Most metals' empty p shells aren't projected on, so their neighbours' counts and shares take in part of that weight."]}, "run_times": {"this_property": ["Our DFT code, r²SCAN+rVV10 single point with density of states (80 atoms, 36 k-points, 324-point k-mesh for the density of states): 85 s on 16 vCPUs (AMD EPYC)."]}}